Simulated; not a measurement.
{"formula": "LuPdSn", "space_group": "P-62m", "property": "relaxed structure and formation energy", "method": {"name": "r²SCAN", "program": "dft", "known_error": "On alloys and other crystals with few anions or none in our tests, it missed measured formation enthalpies by 0.05 eV per atom and volumes by 1.5% on average. Its competing phases and elements may have used one too. Put on one zero, their energies agreed within 0.13 meV per atom in nine of ten, but about one magnetic run in fifty ended in another state."}, "notes": ["A learned potential took the relaxation's first steps, and DFT finished it. No distortion of lower symmetry was looked for, except any that an order of spins or orbitals brings, so the crystal may be unstable against one.", "The values with spin–orbit coupling rest on a further run, with no atom moved. All the others leave it out.", "The hull is built from a list of measured and predicted phases of these elements, in the same method. Most of those were relaxed by a learned potential and then loosely by DFT, which in a few left the potential's cell as it was.", "In our tests the cohesive energies of 22 transition metals missed by 0.4 eV per atom on average, and a compound carries its elements' errors in proportion.", "The states at the Fermi level are averaged over about 0.1 eV.", "A label such as Pd1 counts that element's sites, in the structure's order.", "r²SCAN puts grey tin, the reference for Sn, about 0.1 eV per atom too far below white tin, the metal (against the real difference in Mehl et al., arXiv:2010.07168). So a metal's formation energy can be about 0.1 eV too high for each Sn atom, as our fit to measured intermetallics also finds, with a wide scatter. That changes its energy above the hull only where elemental Sn is a competing phase."], "values": {"formation_energy_eV_per_atom": -0.92, "energy_above_hull_meV_per_atom": 0, "cohesive_energy_eV_per_atom": 4.82, "band_gap_eV": 0.0, "states_at_fermi_level_per_eV_per_atom": 0.38, "unenhanced_sommerfeld_coefficient_mJ_per_K2_per_mol_of_atoms": 0.89, "density_g_per_cm3": 10.64, "volume_Å3_per_atom": 20.82, "magnetic_order": "none", "formation_energy_with_spin_orbit_eV_per_atom": -0.917, "band_gap_with_spin_orbit_eV": 0.0, "states_at_fermi_level_with_spin_orbit_per_eV_per_atom": 0.38, "dimensions_of_bonding": 3, "is_polar": false, "nearest_neighbours_Å": {"Pd–Sn": 2.76, "Lu–Pd": 2.99}, "neighbours": {"Lu": "5 Pd (4 at 2.99 and 1 at 3.01 Å) and 6 Sn (2 at 3.16 and 4 at 3.28 Å)", "Pd1": "6 Sn at 2.76 Å and 3 Lu at 3.01 Å", "Pd2": "3 Sn at 2.79 Å and 6 Lu at 2.99 Å", "Sn": "4 Pd (2 at 2.76 and 2 at 2.79 Å), 6 Lu (2 at 3.16 and 4 at 3.28 Å) and 2 Sn at 3.39 Å"}, "shortest_distances_of_other_pairs_Å": {"Lu–Lu": 3.89, "Pd–Pd": 3.89}, "lowest_mixture_of_other_formulas": [{"formula": "LuPd2Sn", "space_group": "Fm-3m", "share_of_atoms": 0.667, "formation_energy_eV_per_atom": -0.891, "structure_is_from": "the Materials Project"}, {"formula": "Lu11Sn10", "space_group": "I4/mmm", "share_of_atoms": 0.292, "formation_energy_eV_per_atom": -0.705, "structure_is_by_analogy": true}, {"formula": "LuSn2", "space_group": "Cmcm", "share_of_atoms": 0.042, "formation_energy_eV_per_atom": -0.507, "structure_is_from": "the Materials Project"}], "energy_above_that_mixture_meV_per_atom": -99}, "structure": {"cell": {"a": 7.462, "c": 3.885}, "sites": [["Lu", "3f", 0.4036, 0, 0], ["Pd", "1a", 0, 0, 0], ["Pd", "2d", "1/3", "2/3", 0.5], ["Sn", "3g", 0.7379, 0, 0.5]], "relaxed_in": "r²SCAN", "before_relaxation": {"source": "a calculated one from the Materials Project", "space_group": "P-62m", "cell": {"a": 7.507, "c": 3.829}, "sites": [["Lu", "3f", 0.4018, 0, 0], ["Pd", "1a", 0, 0, 0], ["Pd", "2d", "1/3", "2/3", 0.5], ["Sn", "3g", 0.7354, 0, 0.5]]}}, "notes_on_the_results": {"notes": ["The formation energy is relative to hcp Lu (ferromagnetic in r²SCAN, unlike the real metal; the moments lower it by about 25 meV per atom), fcc Pd (ferromagnetic in r²SCAN, unlike the real metal; the moments lower it by about 10 meV per atom) and grey Sn.", "Another structure of this formula, one built by analogy with a form of HoPdSn, in space group Pnma, lies 18 meV per atom above the crystal.", "The relaxed crystal is itself among the listed phases, one from the Materials Project, and the Materials Project or the COD lists a sample in its space group.", "No lower state came from starting with parallel spins."]}, "run_times": {"relaxation_and_ground_state": ["r²SCAN single point, 5 runs (9 atoms): from 12 s (225 k-points, light settings) to 26 s (637 k-points) on 4 vCPUs (AMD EPYC), summing to 1.8 min.", "r²SCAN relaxation (9 atoms, 250 k-points, 5 steps): 31 s on 4 vCPUs (AMD EPYC).", "r²SCAN relaxation (9 atoms, 637 k-points, 6 steps): 21 s on 16 vCPUs (AMD EPYC).", "r²SCAN single point with band energies (9 atoms, 270 k-points, bands at 128 k-points): 17 s on 16 vCPUs (AMD EPYC).", "r²SCAN single point with density of states (9 atoms, 128 k-points, 1,024-point k-mesh for the density of states): 24 s on 4 vCPUs (AMD EPYC).", "r²SCAN+SOC single point with density of states (9 atoms, 128 k-points, 1,024-point k-mesh for the density of states): 46 s on 16 vCPUs (AMD EPYC).", "Together these used 33 vCPU-minutes."]}}